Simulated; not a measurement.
{"formula": "Pd2TiSb", "space_group": "P4/mmm", "property": "relaxed structure and formation energy", "method": {"name": "r²SCAN", "program": "dft", "known_error": "On compounds other than oxides and halides in our tests, it missed measured formation enthalpies by 0.06 eV per atom and volumes by 1.6% on average. Its competing phases and elements may have used any of our builds. Put on one zero, their energies agreed within 0.13 meV per atom in nine of ten, but about one magnetic run in fifty ended in another state."}, "notes": ["A learned potential took the relaxation's first steps, and DFT finished it. No distortion of lower symmetry was looked for, except any that an order of spins or orbitals brings, so the crystal may be unstable against one.", "The values with spin–orbit coupling rest on a further run, with no atom moved. All the others leave it out.", "The hull is built from a list of measured and predicted phases of these elements, in the same method. Most of those were relaxed by a learned potential and then loosely by DFT, which in a few left the potential's cell as it was.", "In our tests the cohesive energies of 22 transition metals missed by 0.4 eV per atom on average, and a compound carries its elements' errors in proportion.", "The states at the Fermi level are averaged over about 0.1 eV.", "Our list of phases has no other structure of this formula, so none was compared."], "structure": {"cell": {"a": 4.023, "c": 4.115}, "sites": [["Pd", "2e", 0, 0.5, 0.5], ["Ti", "1a", 0, 0, 0], ["Sb", "1c", 0.5, 0.5, 0]], "relaxed_in": "r²SCAN", "before_relaxation": {"source": "a calculated one from the Alexandria database", "space_group": "P4/mmm", "cell": {"a": 4.052, "c": 4.136}, "sites": [["Pd", "2e", 0, 0.5, 0.5], ["Ti", "1a", 0, 0, 0], ["Sb", "1c", 0.5, 0.5, 0]]}}, "values": {"formation_energy_eV_per_atom": -0.516, "energy_above_hull_meV_per_atom": 129, "cohesive_energy_eV_per_atom": 4.37, "band_gap_eV": 0.0, "states_at_fermi_level_per_eV_per_atom": 0.51, "unenhanced_sommerfeld_coefficient_mJ_per_K2_per_mol_of_atoms": 1.19, "density_g_per_cm3": 9.53, "volume_Å3_per_atom": 16.65, "magnetic_order": "none", "formation_energy_with_spin_orbit_eV_per_atom": -0.51, "band_gap_with_spin_orbit_eV": 0.0, "states_at_fermi_level_with_spin_orbit_per_eV_per_atom": 0.5, "dimensions_of_bonding": 3, "is_polar": false, "nearest_neighbours_Å": {"Pd–Pd": 2.84, "Ti–Sb": 2.84}, "neighbours": {"Pd": "4 Pd at 2.84 Å, 4 Ti at 2.88 Å and 4 Sb at 2.88 Å [cuboctahedron]", "Ti": "4 Sb at 2.84 Å and 8 Pd at 2.88 Å [cuboctahedron]", "Sb": "4 Ti at 2.84 Å and 8 Pd at 2.88 Å [cuboctahedron]"}, "lowest_mixture_of_other_formulas": [{"formula": "Ti3Pd4Sb4", "space_group": "I-42m", "share_of_atoms": 0.644, "formation_energy_eV_per_atom": -0.656, "structure_is_from": "OQMD"}, {"formula": "TiPd3", "space_group": "P6_3/mmc", "share_of_atoms": 0.298, "formation_energy_eV_per_atom": -0.658, "structure_is_from": "the Materials Project"}, {"formula": "Pd8Sb3", "space_group": "R-3c", "share_of_atoms": 0.059, "formation_energy_eV_per_atom": -0.45, "structure_is_from": "the Materials Project"}], "energy_above_that_mixture_meV_per_atom": 129}, "notes_on_the_results": {"notes": ["The formation energy is relative to fcc Pd (ferromagnetic in r²SCAN, unlike the real metal; the moments lower that metal by about 10 meV per Pd atom), ω-Ti (lower in r²SCAN than its usual form) and rhombohedral Sb.", "No lower state came from starting with parallel or opposed spins."]}, "run_times": {"relaxation_and_ground_state": ["The learned potential PET-MAD, first guess at the structure, which DFT may not use (4 atoms): 12 s on 4 vCPUs (AMD EPYC).", "r²SCAN single point, 9 runs: from 5 s (4 atoms, 432 k-points, light settings) to 21 s (8 atoms, 216 k-points, spin-polarised, light settings) on 4 vCPUs (Intel Xeon), summing to 99 s.", "r²SCAN relaxation (4 atoms, 588 k-points, 6 steps): 15 s on 4 vCPUs (Intel Xeon).", "r²SCAN relaxation (4 atoms, 3,136 k-points, 5 steps): 15 s on 16 vCPUs (Intel Xeon).", "r²SCAN single point with band energies (4 atoms, 640 k-points, bands at 283 k-points): 8 s on 4 vCPUs (Intel Xeon).", "r²SCAN single point with density of states (4 atoms, 2,000 k-points): 26 s on 4 vCPUs (Intel Xeon).", "r²SCAN+SOC single point with density of states (4 atoms, 2,000 k-points): 18 s on 16 vCPUs (Intel Xeon).", "Together these used 19 vCPU-minutes."]}}